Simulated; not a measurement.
{"title": "A matched pair for the selective deposition of Ru: Ru(tmm)(CO)₃, with no inhibitor, on Ta(110) and on SiO₂", "precursor": "Ru(tmm)(CO)₃ [tricarbonyl(trimethylenemethane)ruthenium]", "co-reactant": "H₂ [hydrogen]", "series": ["Selective deposition: Ru(tmm)(CO)₃ [tricarbonyl(trimethylenemethane)ruthenium], with no inhibitor, on two surfaces. The first is each member in turn, and the second is amorphous SiO₂ with 4.1 OH per nm²", "Selective deposition: each precursor, with no inhibitor, on two surfaces. The first is bare Ta(110), and the second is amorphous SiO₂ with 4.1 OH per nm²"], "method": "Plane-wave PAW DFT, on periodic slabs. Learned potentials quenched any glass and proposed the poses and paths, and r²SCAN+rVV10 refined the lowest, so it gives the structures, bond lengths and charges. The other functionals' energies are single points on those structures, with hybrids only where the slab has a gap. A lower pose or path may exist, and only a few sorts of first reaction were searched.", "known_errors": "Such calculations failed our test of whether they predict a measured selectivity. A kinetic rule, which we fixed beforehand, turned their energies into a call of growth on one surface, on the other, or with no selectivity. It was right for 22 of 50 published cases (44%), where always saying “no selectivity” is right for 25. Of the 25 selective cases it got 6 and had 3 backwards, and it called 9 of the other 25 selective. Where all the functionals agreed it was right for 19 of 38. On 24 further cases it got 11, as does that same guess. This tests the slabs, the energies and that rule together, and says nothing of any one energy's accuracy. The simpler comparisons of rates that are given here weren't tested themselves, and neither they nor the methods' agreement should be read as a forecast of whether or where a film grows. Each surface is one small, ideal patch, which is taken to stay as it is. A rate is that of the most reactive site that was found, however scarce, so a face with few such sites can seem as reactive as one with many. Steps, grain boundaries, dirt, later reactions, the precursor's decomposition in the gas and the growth of nuclei are left out, so a ratio of first steps' rates isn't a film's selectivity. This method's transition states missed our check against measurements: r²SCAN+rVV10 put 18 of 19, mostly of small molecules on silicon and metals, lower against the gas than experiments do, and was off by 0.38 eV on average (76% of their mean size, or 3.7 decades in a rate at 250 °C), and rev-vdW-DF2 by 0.30 eV (59%). A second check judged r²SCAN+rVV10's mean errors by pass marks that we fixed beforehand. Its measurements are mostly of small molecules, and its desorptions mostly of weakly bound ones, near 200 K. The 55 free-energy barriers to desorption from metals were 22% off, mostly too high, which passes, but is no better than guessing one value for all (rev-vdW-DF2 was 30% off, mostly too low, and misses). Without Au and Ag r²SCAN+rVV10's error is 32%, which would miss. The 31 on bare oxides and graphite were 18% off, which passes (rev-vdW-DF2 was 29% off, and misses). The 20 prefactors of desorption were 1.5 decades off, mostly too high, which only just passes, but is no better than guessing one value for all. The 16 free-energy barriers to a first reaction on metals were 26% off, mostly too low, which misses (rev-vdW-DF2 was 26% off, mostly too low, and misses). The 14 free-energy barriers to a layer's decomposition on metals were 51% off, mostly too high, which misses, and is no better than guessing one value for all (rev-vdW-DF2 was 50% off, and misses). The worst was four times too high, in a perfect layer that left its fragments no free site, and 3 more layers gave no value. The 10 chances that a precursor reacts at a collision were 4.2 decades off, too high in 8, which misses, and is no better than guessing one value for all (rev-vdW-DF2 was 4.0 decades off, too high in 8, and misses). About half of those references are our estimates from the dose that saturates a face, whereas the calculation is for its best site. The 12 chances that H₂ or CH₄ reacts at a collision with a metal were 1.6 decades off, too high in 12, which passes (rev-vdW-DF2 was 1.0 decades off, too high in 10, and passes). The 43 full layers' densities were 27% off, which misses. On metals the outcome was right for 42 of 43 molecules that react on heating, and 18 of 27 that leave whole, which misses. Another 5 of its slowest cases hadn't ended. No rate was checked for a precursor of Mo, Ru or Hf, on a native oxide, or for any precursor on a layer. The SiO₂ slab isn't in its lowest form. The values here count from the slab as it was prepared, unless they say otherwise.", "definitions": "Energies are electronic ones, in eV, with no zero-point term. A binding energy, a top and a reaction energy count from the surface and the molecule apart, and are negative where they lie lower. A reaction's top is its highest saddle, or what stands in for one, and its products may lie higher still. Its barrier is that top above the whole molecule's bound state, as it's given. No barrier was searched between that state and the gas or a path's start, so the desorption barrier is taken as the binding's size. A reaction's values are those of the site where its path was followed, and its product may lie lower at another. A table of the fastest reaction's rates takes each method's own fastest at each temperature. A star marks what is bound to the surface, and ·H a molecule or ligand that has taken up a hydrogen.", "rates": {"about": "Rates are by transition-state theory, from each named method's energies on r²SCAN+rVV10's structures, with a value for each temperature. The spread is the range of the methods' logarithms. rev-vdW-DF2 and optB88-vdW are close kin, so their agreement shows little. Gases are ideal, with their translation, rigid rotation, symmetry number and spin. Calculated vibrations are r²SCAN+rVV10's harmonic ones, of the whole molecule and of the surface's light atoms that it engages. A small imaginary one counts as real, and any under 50 cm⁻¹ is raised to that. Estimated vibrations come from a rule of ours, which turns a gas's rigid motions into soft vibrations and is fitted to calculated ones, so their prefactors are only typical ones. On 919 calculated states, most of them outside that fit, it misses the free energy's thermal part by 12% on average (about 13-fold in a rate at 280 °C), and by far more with bulky ligands, so it's shifted to match a like calculated state where there is one. Where H₂ meets a precursor's fragment, the estimate for a top or an added product is instead the median of the like calculated ones, which misses those by 7% on average. Every site is taken to cover 0.2 nm², to match the calculated one, to ignore its neighbours and to trap each molecule that strikes it while it's empty. Desorption follows from that by detailed balance. “At once” marks a constant over kT/h, about 10¹³ s⁻¹, where this theory fails and no spread is given. A reaction's rate is how fast an unreacted site is converted for good, if that were its only reaction. A product can fall back until its by-product leaves, or until a further step uses it up, which is assumed to take a second. Only the time that a site spends unreacted is counted, so a rate can exceed that step's. An H atom that splits off an arriving molecule on a metal is assumed not to return. The rate includes the wait for a molecule, so it can't exceed the collisions, and methods that all reach that limit may still differ on the barrier. Tunnelling, other conformers and a weakly bound molecule's free gliding are left out, so the spread isn't the whole error. These are single steps on an ideal face, and not rates of growth.", "celsius": [150, 250, 350], "pressures_Pa": {"precursor": 10, "co-reactant": 100}}, "surfaces": {"Ta(110)": {"is": "bare Ta(110)", "work_function_eV": {"r²SCAN+rVV10": 4.98}}, "SiO₂": {"is": "amorphous SiO₂ with 4.1 OH per nm²", "note": "This is one patch of 1.5 nm² of one glass, whose sites differ from each other and from other patches'. It has strained small rings, and hollows about 5 Å deep.", "its_form_here": "These are the values of another form of the surface, 0.02 eV below the prepared one in r²SCAN+rVV10, to which it relaxed once a molecule was taken off.", "slab's_band_edges_from_the_vacuum_eV": {"r²SCAN+rVV10": {"highest_filled": -7.92, "lowest_empty": -1.73}, "HSE06-D3(BJ)": {"highest_filled": -8.86, "lowest_empty": -1.55}}}}, "precursor_on_the_clean_surfaces": {"Ta(110)": {"doubts": ["Some of these results are doubtful; see the notes after them."], "whole_molecule": {"held_by": "12 bonds between its C and the face's Ta, 4 bonds between its Ru and the face's Ta and 6 bonds between its O and the face's Ta", "shortest_distances_Å": {"its C to the face's Ta": 2.15, "its Ru to the face's Ta": 2.83, "its O to the face's Ta": 2.24}, "its_most_stretched_bond": "Ru–C, by 75%", "bader_charge_of_the_bound_molecule_e": -4.31, "binding_energy_eV": {"r²SCAN+rVV10": -8.27, "rev-vdW-DF2": -7.0, "optB88-vdW": -6.72, "spread": "1.55 eV (19%)"}, "vibrations": "calculated", "desorption": {"log10_prefactor_per_second_at_250_C": 20.3, "log10_rate_constant_per_second": {"r²SCAN+rVV10": [-80.0, -60.8, -47.8], "rev-vdW-DF2": [-64.9, -48.6, -37.5], "optB88-vdW": [-61.6, -45.9, -35.3], "spread": [18.4, 14.9, 12.5]}}}, "fastest_reaction_by_r²SCAN+rVV10_at_250_C": {"equation": "Ru(tmm)(CO)₃ → C₇H₅O₃Ru* + H*, by C–H scission", "sort": "scission of one of its C–H bonds", "lengths_at_its_top_Å": {"C–H, parting": 1.5}, "bader_charge_of_the_gas's_atoms_at_its_end_e": -5.16, "barrier_eV": {"r²SCAN+rVV10": 0.55, "rev-vdW-DF2": 0.57, "optB88-vdW": 0.64, "spread": "0.09 eV (16%)"}, "top_eV": {"r²SCAN+rVV10": -7.72, "rev-vdW-DF2": -6.43, "optB88-vdW": -6.08, "spread": "1.64 eV (21%)"}, "reaction_energy_eV": {"r²SCAN+rVV10": -9.0, "rev-vdW-DF2": -7.6, "optB88-vdW": -7.3, "spread": "1.70 eV (19%)"}, "vibrations": "calculated", "log10_prefactor_per_second_at_250_C": 13.2}, "log10_rate_of_the_fastest_reaction_per_site_per_second": {"r²SCAN+rVV10": [4.2, 4.2, 4.1], "rev-vdW-DF2": [4.2, 4.2, 4.1], "optB88-vdW": [4.2, 4.2, 4.1], "spread": [0.0, 0.0, 0.0]}, "other_reactions": [{"equation": "Ru(tmm)(CO)₃ → Ru(tmm)(CO)₂* + CO*", "notes_on_the_results": {"doubts": ["No path was found."]}}], "notes_on_the_results": {"doubts": ["The bound molecule has a bond far longer than in the gas (Ru–C, by 75%), so it's only loosely called whole. Its binding, and the barriers that count from it, are those of a molecule that has already opened or partly come apart.", "No result was reached for scission of its Ru–CO bond, which might be fast."]}}, "SiO₂": {"cell": "1.45 nm², 101 atoms before the gas, 1×1 k-points and 540 eV", "whole_molecule": {"held_by": "1 hydrogen bond between its O and the face's H", "shortest_distances_Å": {"its O to the face's H": 2.04}, "bader_charge_of_the_bound_molecule_e": 0.04, "binding_energy_eV": {"rev-vdW-DF2": -0.73, "optB88-vdW": -1.06, "HSE06-D3(BJ)": -0.93, "ωB97M-V": -0.89}, "vibrations": "calculated", "desorption": {"log10_prefactor_per_second_at_250_C": 17.6, "log10_rate_constant_per_second": {"r²SCAN+rVV10": [8.8, 10.5, 11.6], "rev-vdW-DF2": [10.3, 11.7, 12.7], "optB88-vdW": [6.3, 8.5, 9.9], "HSE06-D3(BJ)": [7.9, 9.8, 11.0], "ωB97M-V": [8.4, 10.2, 11.4], "spread": [4.0, 3.2, 2.8]}}}, "fastest_reaction_by_r²SCAN+rVV10_at_250_C": {"equation": "O–H* + Ru(tmm)(CO)₃ → O–Ru(CO)₃(tmm·H)*", "doubts": ["Some of these results are doubtful; see the notes after them."], "sort": "addition of the face's O–H to its tmm ligand and its Ru", "lengths_at_its_top_Å": {"O–H, parting": 1.51, "H–C, forming": 1.3, "Ru–O, forming": 3.41}, "bader_charge_of_the_gas's_atoms_at_its_end_e": 0.73, "barrier_eV": {"r²SCAN+rVV10": 1.03, "rev-vdW-DF2": 0.96, "optB88-vdW": 0.96, "HSE06-D3(BJ)": 1.05, "ωB97M-V": 1.02, "spread": "0.09 eV (9%)"}, "top_eV": {"r²SCAN+rVV10": 0.17, "rev-vdW-DF2": 0.24, "optB88-vdW": -0.1, "HSE06-D3(BJ)": 0.12, "ωB97M-V": 0.13, "spread": "0.34 eV (200%)"}, "reaction_energy_eV": {"r²SCAN+rVV10": -1.23, "rev-vdW-DF2": -1.05, "optB88-vdW": -1.39, "HSE06-D3(BJ)": -1.19, "ωB97M-V": -1.33, "spread": "0.34 eV (28%)"}, "vibrations": "calculated", "log10_prefactor_per_second_at_250_C": 12.0, "notes_on_the_results": {"doubts": ["By r²SCAN+rVV10 at 250 °C its product mostly falls back, so its rate rests on the assumed further step, and would be higher if that is quicker.", "Its reaction energy is that of a lower form of the product, to which no way was calculated."]}}, "log10_rate_of_the_fastest_reaction_per_site_per_second": {"r²SCAN+rVV10": [-3.4, -3.8, -5.5], "rev-vdW-DF2": [-4.3, -5.5, -6.9], "optB88-vdW": [-0.3, -2.2, -4.2], "HSE06-D3(BJ)": [-2.8, -4.1, -5.8], "ωB97M-V": [-3.0, -3.0]}, "other_reactions": [{"equation": "Ru(tmm)(CO)₃ → Ru(tmm)(CO)₂* + CO", "doubts": ["Some of these results are doubtful; see the notes after them."], "r²SCAN+rVV10": {"top_eV": 1.03, "reaction_energy_with_the_by_product_in_the_gas_eV": 0.93}, "notes_on_the_results": {"doubts": ["Its saddle is very loose, or another motion's."]}}]}}, "comparison": {"about": "These are calculated steps on ideal slabs, and no forecast of whether or where a film grows, even where the methods agree. A rule that we built on such steps called 22 of 50 published cases of selective deposition rightly (44%), where always saying “no selectivity” gets 25. What follows comes from the same states as the rates above. The precursor's uptake is how often an empty site gains it for at least a second. Where the bound molecule stays that long, every collision is assumed to count, less any that a calculated saddle before that state turns back. Otherwise it's the collisions times the chance of its likeliest reaction that leaves its central atom there. It has a range where a product can fall back or carry that atom off, or where the whole molecule, if it ignored its neighbours, would fill most sites but leaves within a second, as the further step that uses that state up takes a second or no time. Where r²SCAN+rVV10 has a by-product leave within that second, its calculated exit is the further step, and gives no range.", "log10_of_the_precursor's_uptake_on_Ta(110)_over_that_on_SiO₂": {"r²SCAN+rVV10": [7.6, 8.0, "7.0 to 9.6"], "rev-vdW-DF2": [8.5, "7.9 to 9.6", "7.5 to 11.0"], "optB88-vdW": [4.5, "4.7 to 6.4", "4.8 to 8.3"], "spread": [4.0, 3.3, 2.7]}, "at_250_C": "By r²SCAN+rVV10, on Ta(110) the precursor binds by 8.3 eV and stays, and is assumed to be taken up at every collision, which is an upper limit, as any barrier on its way in is left out. On Ta(110) its bound state already has a bond far longer than in the gas, and so is partly reacted. On SiO₂ the precursor is taken up by reacting (O–H* + Ru(tmm)(CO)₃ → O–Ru(CO)₃(tmm·H)*), at about 10^-4 s⁻¹. Its calculated uptake is at least tenfold faster on Ta(110) by all 3 methods."}, "run_times": {"about": "Measured hours of all the calculations that this pair draws on, most of which other records share. A card is a GPU.", "programs": ["dft", "dft", "PET-MAD-S 1.6.0", "dft-python", "simple-dftd3 1.7"], "r²SCAN+rVV10": {"core_hours": 1459.27, "card_hours": 0.11}, "rev-vdW-DF2": {"core_hours": 91.15}, "optB88-vdW": {"core_hours": 73.58}, "HSE06-D3(BJ)": {"core_hours": 5.19, "card_hours": 0.09}, "ωB97M-V": {"core_hours": 29.33, "card_hours": 0.23}, "searches, and other runs": {"core_hours": 444.27, "card_hours": 0.18}}}